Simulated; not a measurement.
{"formula": "CaY2Sc", "space_group": "P4/mmm", "property": "magnetic moments under pressure", "method": {"name": "r²SCAN, from cells of slightly less and more volume with the shape and atoms relaxed, at 0 K", "program": "dft", "known_error": "In our tests of r²SCAN on three strongly magnetic metals, the net moment's fall with pressure was within 12% of the measured one in two of them, but three times too small in YFe₂, and in 29 crystals whose d ln m/d ln V was 1 or more, another meta-GGA found no magnetic order in half, and typically differed by a factor of two in the rest."}, "caution": "The crystal's structure or ground state is in some doubt; see the notes after the results.", "values": {"log_moment_slope_with_log_volume": -0.25, "hydrostatic_bulk_modulus_GPa": 34.0}, "structure": {"cell": {"a": 3.712, "c": 9.77}, "sites": [["Ca", "1a", 0, 0, 0], ["Y", "2h", 0.5, 0.5, 0.2907], ["Sc", "1b", 0, 0, 0.5]], "relaxed_in": "r²SCAN", "starting_structure": "a calculated one from the Alexandria database"}, "ground_state": {"method": "r²SCAN", "program": "dft", "energy_above_hull_meV_per_atom": 75, "magnetic_order": "antiferromagnetic"}, "notes_on_the_results": {"notes": ["With 2% less and more volume (steps of 0.02 in ln V), and the shape and atoms relaxed, in the same magnetic order, the pressure changes by +0.70 and −0.66 GPa, which is a bulk modulus of 34.0 GPa. Each 1% of volume changes a by 0.37% and c by 0.26%.", "The integral of the spin density's size, which is 0.65 μB per atom, changes by +0.48% when squeezed and by −0.54% when stretched, so d ln m/d ln V is −0.25.", "The remaining notes are on the crystal's structure and ground state.", "DFT often gives a metal weak moments that the real one lacks, so this one's may not be real."]}, "run_times": {"this_property": ["r²SCAN relaxation in a fixed cell, 7 runs (4 atoms, 1,568 k-points, spin-polarised): from 18 s (1 step) to 44 s (2 steps) on 16 vCPUs, summing to 3.2 min."]}}